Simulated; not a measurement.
{"formula": "La3ZnAlS7", "space_group": "P6_3", "property": "second-order optical susceptibility", "method": {"name": "r²SCAN perturbation theory to third order, for the electrons at low frequency with the ions held", "program": "The DFT code for the response for the crystal's structure, with our own scripts for the figures over directions", "known_error": "In our tests on 17 crystals with gaps over 1.5 eV in r²SCAN, a main entry was typically 15% from the one measured with infrared light and at worst 3 times it, in NaNO₂, and small entries were far rougher."}, "notes": ["The response has local fields but no excitons, and keeps r²SCAN's own gap, which is about 2.7 eV on its k-mesh, though a mesh can miss the band edges.", "d is half of χ⁽²⁾, in Voigt's notation with x along a and z along c. Symmetry, and Kleinman's at low frequency, gives the entries that aren't listed, and all change sign in the inverted crystal.", "A powder's d is Kurtz and Perry's root mean square over orientations, which ignores phase matching. The largest d is a size, without its sign.", "Miller's ratio is the powder's d over the cube of the mean linear susceptibility.", "The remaining notes are on the crystal's structure and ground state.", "A crystal with this formula and space group has been made, but this one began from another, predicted structure, and needn't have the same arrangement of atoms.", "The gap in r²SCAN is typically 20 to 30% too narrow, by our tests."], "values": {"powder_d_pm_per_V": 2.62, "largest_d_with_pump_and_harmonic_polarised_alike_pm_per_V": 2.98, "light_polarised_for_that_d": "at θ = 58° from z, at any φ", "d_pm_per_V": {"d31": -2.78, "d33": 1.35}, "refractive_indices_for_light_polarised": {"across c": 2.507, "along c": 2.417}, "miller_ratio_pm_per_V": 0.019}, "structure": {"cell": {"a": 10.273, "c": 6.124}, "sites": [["La", "6c", 0.1381, 0.3753, 0], ["Zn", "2a", 0, 0, 0.0659], ["Al", "2b", "1/3", "2/3", 0.419], ["S", "2b", "1/3", "2/3", 0.7825], ["S", "6c", 0.0931, 0.2487, 0.5348], ["S", "6c", 0.1036, 0.5829, 0.2726]], "relaxed_in": "r²SCAN", "starting_structure": "a calculated one from the Alexandria database"}, "ground_state": {"method": "r²SCAN", "program": "dft", "energy_above_hull_meV_per_atom": 7, "magnetic_order": "none"}, "notes_on_the_results": {"notes": ["The structure was relaxed with older ones."]}, "run_times": {"this_property": ["r²SCAN DFPT Raman tensors and χ⁽²⁾ with their ground state (24 atoms, 36 k-points, further k-points of its own for the field's response): 9.2 min on 16 vCPUs (Intel Xeon)."]}}